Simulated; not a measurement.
{"formula": "Ti3Rh", "space_group": "Pm-3n", "property": "plasma frequency and Fermi velocity", "method": {"name": "r²SCAN", "program": "The DFT code and BoltzTraP2 26.3.1", "known_error": "In our tests on 28 metals, its plasma frequencies missed the measured ones by 13% in the median and were mostly too high, most of all in the magnets Fe and FeSn, at 1.7 and 2.6 times the measured."}, "notes": ["BoltzTraP2 interpolated the bands from 385 irreducible k-points. The sums over the Fermi surface are at 300 K, without spin–orbit coupling. The plasma frequency is Drude's, unscreened. All electrons are taken to have one mean free path λ, which isn't calculated. Correlations that make electrons heavier are left out.", "These are the figures of the magnetic order that is given, and can change much with that order."], "caution": "The crystal's structure or ground state is in some doubt; see the notes after the results.", "structure": {"cell": {"a": 5.01}, "sites": [["Ti", "6c", 0.25, 0, 0.5], ["Rh", "2a", 0, 0, 0]], "relaxed_in": "r²SCAN", "starting_structure": "a calculated one from the Alexandria database"}, "values": {"plasma_frequency_eV": 3.14, "rms_fermi_velocity_1e5_m_per_s": 2.52, "resistivity_times_mean_free_path_1e-16_ohm_m2": 13.5, "spin_polarisation_of_current_percent": 6}, "ground_state": {"method": "r²SCAN", "program": "dft", "energy_above_hull_meV_per_atom": 64, "magnetic_order": "ferrimagnetic", "kind_of_order_is_decided_in_this_method": false}, "notes_on_the_results": {"notes": ["The mean plasma frequency is 2.29 eV for the majority spin and 2.15 eV for the minority spin, which add in squares. In these sums the two spins have 0.43 and 0.50 states per eV and atom, with root-mean-square velocities of 2.70 and 2.36 × 10⁵ m/s. With one relaxation time, the current's spin polarisation is 6%, in favour of the majority spin.", "The remaining notes are on the crystal's structure and ground state.", "Another structure of this formula, one built by analogy with a form of Ti₃Ru, in space group Immm, lies 40 meV per atom below the crystal.", "The magnetic order is undecided, since the lowest states are too close to rank with confidence. DFT often gives a metal weak moments that the real one lacks, so this one's may not be real."]}, "run_times": {"this_property": ["r²SCAN single point with band energies, 5 runs (8 atoms, 686 k-points, spin-polarised): from 12 s (bands at 70 k-points) to 48 s (bands at 320 k-points) on 16 vCPUs (Intel Xeon), summing to 2.4 min.", "BoltzTraP2, band interpolation and Boltzmann transport, 3 runs (8 atoms): from 6 s (20 bands, 70 irreducible k-points) to 8 s (20 bands, 385 irreducible k-points) on 4 vCPUs (AMD EPYC), summing to 20 s.", "Together these used 39 vCPU-minutes."]}}